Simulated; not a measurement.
{"subject": "A step of wet etching: the Ge–O bond of Ge(OH)₃–OSiH₃, attacked in water by water, with 6 further water molecules", "context": "The cluster is a free molecule that stands for one site of SiGe's oxide, with no lattice to hold it. The etchant is met in rinses and every aqueous bath. Clusters and etchants are crossed systematically, so this needn't be a workable etch, and one step's rate isn't a film's etch rate.", "cluster_smiles": "[OH][Ge:1]([OH])([OH])[O:2][SiH3]", "etchant_smiles": "[OH2:3]", "numbered_atoms": "1 is the centre, 2 leaves it, and 3 or an atom like it attacks. Protons on N, O, S and halogens are free to move, so the names are of the starting forms.", "total_charge": 0, "method": {"search": "A learned potential (OrbMol-v2), with a correction for the solvent that we fitted to DFT, searched at random for the complexes, intermediates and saddles, with protons passing directly or by way of the other molecules. It kept only paths on which the named etchant breaks the named bond, though a water may bind the centre too, and which leave the cluster's other bonds whole. So an attack by another of the molecules, on another bond or on a capping group may be faster. Most of that search ran on a quicker network that we taught to copy the potential, which then refined the lowest. All structures are closed shells, so no path by way of radicals, or of the solid's own electrons and holes, was searched.", "structures_and_vibrations": "B3LYP-D4 in PySCF, in a C-PCM continuum of water with SMD's radii (but at least 2 Å for metals), then converged the lowest candidates, followed each saddle downhill to both its ends by relaxations in short steps, and gave the vibrations, by differences of its forces. Its basis is def2-SVP on H to F, and def2-TZVP on heavier atoms without the main groups' f functions, with diffuse functions on N, chalcogens and halogens. Every structure, vibration and energy here is from DFT or beyond. ", "energies": "Final energies are single points by PySCF, in the def2-TZVPD basis with density fitting, in SMD's continuum of water at 25 °C, with SMD18's radii for Br and I and at least 2 Å for each metal. Elements past Kr have def2's scalar-relativistic core potentials, and there is no other relativity, no spin–orbit coupling and no counterpoise correction. The second continuum is C-PCM, with 1.2 times the van der Waals radii (1.32 Å for H, and at least 2.4 Å for metals) and no surface tensions. The values in a vacuum are on the same structures. There most ions with two or more negative charges don't bind their last electrons, which only the basis holds in. CCSD(T) is a composite estimate of its basis limit in a vacuum, with ωB97M-V's solvation energy added: Hartree–Fock in quadruple zeta, MP2's correlation extrapolated from triple and quadruple zeta (both by PySCF), and Psi4's DLPNO-CCSD(T) less its local MP2 in triple zeta, with its normal cut-offs, but for a tight one on pairs and looser ones on triples. The bases are jun-cc-pV(n+d)Z for H, B to F and Al to Cl, cc-pwCVnZ for the d block, and aug-cc-pwCVnZ less its highest diffuse shell for the heavier p block, with core potentials from Cu on. The d block's outer cores and the heavier p block's d shells are correlated, and other cores are frozen. On 14 small reactions of ours, the local approximation was 0.014 eV (0.6% of their mean size) from canonical CCSD(T) on average, and at most 0.04 eV (3%), and bound every complex a little too weakly.", "charges_and_bond_orders": "Charges, Wiberg's bond orders (both in intrinsic atomic orbitals) and frontier levels are ωB97M-V's in SMD. Atoms are numbered by their lines in that point's own structure, and angles are in degrees.", "free_energies": "A free energy adds to each method's energy the zero-point and thermal terms of a rigid rotor and harmonic oscillator, with Grimme's free-rotor entropy for soft modes, at 1 mol/L. Each state is the lowest arrangement that was found for it, with no symmetry number or entropy of conformers, so values are for one bond. Changes of conformer and of hydrogen bonds, the moves of protons away from an intermediate's centre or within the reactants' and products' complexes, and a metal's uptake of water are all taken to be fast.", "barriers_and_rates": "The barrier is the largest rise in free energy along the path, from the separate reactants, their complex, or any intermediate that is reached before that rise's top. B3LYP-D4, with estimated thermal terms, judges which minima off the path are so reached. But where such a minimum seemed deep enough to raise the barrier, and its way in lay within about 30 kJ/mol of that top, ωB97M-V at 25 °C settles it for all methods. Every method's barrier is along the path that is lowest by ωB97M-V, which needn't be its own lowest. Rates are Eyring's, with no tunnelling or recrossing. The continuum is that of pure water at 25 °C at every temperature, which is a rough stand-in for a hot or concentrated bath, and its own entropy is counted in the energy. Bringing molecules together costs a gas's entropy here, so a barrier from the separate reactants probably grows too fast with temperature, by roughly 15 kJ/mol in 100 K, and these rates give no reliable activation energy."}, "known_errors": "These calculations missed their check against measurements, in every method. On 31 measured rates of molecules in water, ωB97M-V's barriers are 13 kJ/mol (17%) off on average, which is over a hundredfold in rate. It orders 49 of 53 clearly different pairs of molecules' rates rightly, but its differences are about as far off as the measured ones are large. Against 19 etch rates of Si, Ge and their compounds, each taken as one site's barrier, it's 27 kJ/mol (30%) off, and orders only 16 of 21 clear pairs rightly, so it doesn't predict selectivities. Its 22 activation energies are 30 kJ/mol (51%) too low on average. No molecule tested an oxidation, fluoride's attack on Si, or any bond of Si or Ge but Si–O, and nothing tested HfO₂, ZrO₂, a low-k film or any III–V compound but AlN. In our own tests, three new searches in place of the one, with an earlier and less thorough way of following them up, moved 102 barriers by 4 kJ/mol (6%) on average, 13 of them by over 10, and by at most 26. Converging and vibrating the structures again in a triple-zeta basis on every atom moved 21 smaller cases' barriers by 1.2 kJ/mol (1.4%) on average, and by at most 4. The forces leave out the grid's response. Adding it, on a finer grid, moved 34 structures' free energies by 0.3 kJ/mol on average (0.4% of a typical barrier), and by at most 3.", "separate_reactants": {"about": "The zero of every level is the cluster alone at 1 mol/L, and the etchant together with its waters at 7.9 mol/L, which is pure water's 55.3 shared among such clusters, each in the continuum.", "cluster": {"centre": "Ge2", "centre's_charge": 1.8, "centre's_neighbours": [{"atoms": "Ge2–O5", "group": "O(Si), which leaves", "length_ang": 1.762, "bond_order": 0.74, "charge": -0.98, "hydrogen_bonds_accepted": 0}, {"atoms": "Ge2–O1", "group": "OH", "length_ang": 1.772, "bond_order": 0.78, "charge": -0.86, "hydrogen_bonds_accepted": 0, "angle_from_the_leaving_atom": 102}, {"atoms": "Ge2–O3", "group": "OH", "length_ang": 1.771, "bond_order": 0.78, "charge": -0.87, "hydrogen_bonds_accepted": 0, "angle_from_the_leaving_atom": 113}, {"atoms": "Ge2–O4", "group": "OH", "length_ang": 1.771, "bond_order": 0.78, "charge": -0.87, "hydrogen_bonds_accepted": 0, "angle_from_the_leaving_atom": 112}], "highest_filled_eV": -11.138, "lowest_empty_eV": 0.47, "imaginary_modes_counted_as_real_per_cm": ["2i"]}, "etchant_with_its_waters": {"molecules": "7 H₂O", "highest_filled_eV": -11.264}}, "mechanism": "associative: the centre takes a new group, and the bond breaks afterwards", "lowest_path_found": [{"point": "the reactants' complex", "molecules": "GeSiH₆O₄ + 7 H₂O", "free_energy_at_25_C_kJ_per_mol": {"ωB97M-V": 13.9, "PBE0-D3(BJ)": 8.1, "r²SCAN-D4": 5.9, "LC-ωPBE-D3(BJ)": 16.8, "ωB97M-V in C-PCM": 14.5}, "energy_without_thermal_terms_by_ωB97M-V_kJ_per_mol": -55.7, "centre": "Ge2", "centre's_charge": 1.77, "centre's_neighbours": [{"atoms": "Ge2–O5", "group": "O(Si), which leaves", "length_ang": 1.783, "bond_order": 0.7, "charge": -0.96, "hydrogen_bonds_accepted": 1}, {"atoms": "Ge2–O1", "group": "OH", "length_ang": 1.775, "bond_order": 0.77, "charge": -0.85, "hydrogen_bonds_accepted": 1, "angle_from_the_leaving_atom": 108}, {"atoms": "Ge2–O3", "group": "OH", "length_ang": 1.77, "bond_order": 0.78, "charge": -0.86, "hydrogen_bonds_accepted": 1, "angle_from_the_leaving_atom": 109}, {"atoms": "Ge2–O4", "group": "OH", "length_ang": 1.758, "bond_order": 0.83, "charge": -0.88, "hydrogen_bonds_accepted": 0, "angle_from_the_leaving_atom": 106}]}, {"point": "saddle 1", "what": "Between the two ends of its descents, Ge2–O10 forms.", "unstable_mode_per_cm": "53i", "that_mode_mostly_changes": ["Ge2–O10"], "free_energy_at_25_C_kJ_per_mol": {"ωB97M-V": 23.3, "PBE0-D3(BJ)": 25.4, "r²SCAN-D4": 17.4, "LC-ωPBE-D3(BJ)": 30.2, "ωB97M-V in C-PCM": 21.3}, "energy_without_thermal_terms_by_ωB97M-V_kJ_per_mol": -46.3, "note": "By ωB97M-V, with the thermal terms, it lies under a neighbouring minimum, and so is no barrier from that side.", "centre": "Ge2", "centre's_charge": 1.75, "centre's_neighbours": [{"atoms": "Ge2–O5", "group": "O(Si), which leaves", "length_ang": 1.791, "bond_order": 0.69, "charge": -0.99, "hydrogen_bonds_accepted": 0}, {"atoms": "Ge2–O1", "group": "OH", "length_ang": 1.779, "bond_order": 0.77, "charge": -0.86, "hydrogen_bonds_accepted": 0, "angle_from_the_leaving_atom": 98}, {"atoms": "Ge2–O3", "group": "OH", "length_ang": 1.771, "bond_order": 0.77, "charge": -0.85, "hydrogen_bonds_accepted": 1, "angle_from_the_leaving_atom": 98}, {"atoms": "Ge2–O4", "group": "OH", "length_ang": 1.793, "bond_order": 0.73, "charge": -0.84, "hydrogen_bonds_accepted": 1, "angle_from_the_leaving_atom": 98}, {"atoms": "Ge2–O10", "group": "OH₂", "length_ang": 2.47, "bond_order": 0.17, "charge": -0.75, "hydrogen_bonds_accepted": 0, "angle_from_the_leaving_atom": 177}], "other_imaginary_modes_counted_as_real_per_cm": ["11i"]}, {"point": "intermediate 1", "what": "an adduct", "molecules": "GeSiH₈O₅ + 6 H₂O", "free_energy_at_25_C_kJ_per_mol": {"ωB97M-V": 23.8, "PBE0-D3(BJ)": 27.0, "r²SCAN-D4": 15.7, "LC-ωPBE-D3(BJ)": 30.9, "ωB97M-V in C-PCM": 29.5}, "energy_without_thermal_terms_by_ωB97M-V_kJ_per_mol": -53.5, "centre": "Ge2", "centre's_charge": 1.73, "centre's_neighbours": [{"atoms": "Ge2–O5", "group": "O(Si), which leaves", "length_ang": 1.823, "bond_order": 0.63, "charge": -1.01, "hydrogen_bonds_accepted": 0}, {"atoms": "Ge2–O1", "group": "OH", "length_ang": 1.791, "bond_order": 0.75, "charge": -0.87, "hydrogen_bonds_accepted": 0, "angle_from_the_leaving_atom": 95}, {"atoms": "Ge2–O3", "group": "OH", "length_ang": 1.802, "bond_order": 0.71, "charge": -0.85, "hydrogen_bonds_accepted": 1, "angle_from_the_leaving_atom": 93}, {"atoms": "Ge2–O4", "group": "OH", "length_ang": 1.795, "bond_order": 0.72, "charge": -0.84, "hydrogen_bonds_accepted": 1, "angle_from_the_leaving_atom": 94}, {"atoms": "Ge2–O10", "group": "OH₂", "length_ang": 2.149, "bond_order": 0.32, "charge": -0.72, "hydrogen_bonds_accepted": 0, "angle_from_the_leaving_atom": 177}]}, {"point": "saddle 2", "what": "Between the two ends of its descents, H27 moves from O10 to O7.", "unstable_mode_per_cm": "555i", "that_mode_mostly_changes": ["O10–H27", "O7–H27"], "free_energy_at_25_C_kJ_per_mol": {"ωB97M-V": 32.0, "PBE0-D3(BJ)": 25.8, "r²SCAN-D4": 14.3, "LC-ωPBE-D3(BJ)": 31.8, "ωB97M-V in C-PCM": 31.8}, "energy_without_thermal_terms_by_ωB97M-V_kJ_per_mol": -31.8, "note": "By ωB97M-V, with the thermal terms, it lies under a neighbouring minimum, and so is no barrier from that side.", "centre": "Ge2", "centre's_charge": 1.73, "centre's_neighbours": [{"atoms": "Ge2–O5", "group": "O(Si), which leaves", "length_ang": 1.88, "bond_order": 0.56, "charge": -0.99, "hydrogen_bonds_accepted": 1}, {"atoms": "Ge2–O1", "group": "OH", "length_ang": 1.802, "bond_order": 0.73, "charge": -0.87, "hydrogen_bonds_accepted": 0, "angle_from_the_leaving_atom": 92}, {"atoms": "Ge2–O3", "group": "OH", "length_ang": 1.812, "bond_order": 0.69, "charge": -0.84, "hydrogen_bonds_accepted": 1, "angle_from_the_leaving_atom": 91}, {"atoms": "Ge2–O4", "group": "OH", "length_ang": 1.817, "bond_order": 0.68, "charge": -0.84, "hydrogen_bonds_accepted": 1, "angle_from_the_leaving_atom": 91}, {"atoms": "Ge2–O10", "group": "OH", "length_ang": 1.947, "bond_order": 0.49, "charge": -0.77, "hydrogen_bonds_accepted": 1, "angle_from_the_leaving_atom": 176}], "other_changing_bonds": [{"atoms": "O7–H27", "length_ang": 1.18, "bond_order": 0.45}, {"atoms": "O10–H27", "length_ang": 1.24, "bond_order": 0.39}]}, {"point": "intermediate 2", "what": "an adduct", "molecules": "GeSiH₇O₅⁻ + H₃O⁺ + 5 H₂O", "free_energy_at_25_C_kJ_per_mol": {"ωB97M-V": 39.5, "PBE0-D3(BJ)": 33.0, "r²SCAN-D4": 21.6, "LC-ωPBE-D3(BJ)": 39.8, "ωB97M-V in C-PCM": 39.8}, "energy_without_thermal_terms_by_ωB97M-V_kJ_per_mol": -31.8, "centre": "Ge2", "centre's_charge": 1.72, "centre's_neighbours": [{"atoms": "Ge2–O5", "group": "O(Si), which leaves", "length_ang": 1.896, "bond_order": 0.54, "charge": -0.99, "hydrogen_bonds_accepted": 1}, {"atoms": "Ge2–O1", "group": "OH", "length_ang": 1.808, "bond_order": 0.72, "charge": -0.88, "hydrogen_bonds_accepted": 0, "angle_from_the_leaving_atom": 91}, {"atoms": "Ge2–O3", "group": "OH", "length_ang": 1.819, "bond_order": 0.68, "charge": -0.84, "hydrogen_bonds_accepted": 1, "angle_from_the_leaving_atom": 90}, {"atoms": "Ge2–O4", "group": "OH", "length_ang": 1.824, "bond_order": 0.67, "charge": -0.84, "hydrogen_bonds_accepted": 1, "angle_from_the_leaving_atom": 89}, {"atoms": "Ge2–O10", "group": "OH", "length_ang": 1.905, "bond_order": 0.55, "charge": -0.83, "hydrogen_bonds_accepted": 1, "angle_from_the_leaving_atom": 175}]}, {"point": "saddle 3", "what": "Between the two ends of its descents, H22 moves from O8 to O5.", "unstable_mode_per_cm": "536i", "that_mode_mostly_changes": ["O8–H22", "O5–H22"], "free_energy_at_25_C_kJ_per_mol": {"ωB97M-V": 44.0, "PBE0-D3(BJ)": 41.0, "r²SCAN-D4": 26.2, "LC-ωPBE-D3(BJ)": 47.1, "ωB97M-V in C-PCM": 43.4}, "energy_without_thermal_terms_by_ωB97M-V_kJ_per_mol": -24.4, "centre": "Ge2", "centre's_charge": 1.72, "centre's_neighbours": [{"atoms": "Ge2–O5", "group": "OH(Si), which leaves", "length_ang": 1.991, "bond_order": 0.42, "charge": -0.89, "hydrogen_bonds_accepted": 0}, {"atoms": "Ge2–O1", "group": "OH", "length_ang": 1.802, "bond_order": 0.72, "charge": -0.87, "hydrogen_bonds_accepted": 0, "angle_from_the_leaving_atom": 85}, {"atoms": "Ge2–O3", "group": "OH", "length_ang": 1.8, "bond_order": 0.72, "charge": -0.85, "hydrogen_bonds_accepted": 1, "angle_from_the_leaving_atom": 87}, {"atoms": "Ge2–O4", "group": "OH", "length_ang": 1.816, "bond_order": 0.68, "charge": -0.84, "hydrogen_bonds_accepted": 1, "angle_from_the_leaving_atom": 86}, {"atoms": "Ge2–O10", "group": "OH", "length_ang": 1.878, "bond_order": 0.6, "charge": -0.87, "hydrogen_bonds_accepted": 1, "angle_from_the_leaving_atom": 175}], "other_changing_bonds": [{"atoms": "O5–H22", "length_ang": 1.182, "bond_order": 0.44}, {"atoms": "O8–H22", "length_ang": 1.239, "bond_order": 0.39}]}, {"point": "intermediate 3", "what": "an adduct", "molecules": "GeSiH₈O₅ + 6 H₂O", "free_energy_at_25_C_kJ_per_mol": {"ωB97M-V": 40.3, "PBE0-D3(BJ)": 38.3, "r²SCAN-D4": 28.9, "LC-ωPBE-D3(BJ)": 42.7, "ωB97M-V in C-PCM": 37.7}, "energy_without_thermal_terms_by_ωB97M-V_kJ_per_mol": -27.0, "centre": "Ge2", "centre's_charge": 1.74, "centre's_neighbours": [{"atoms": "Ge2–O5", "group": "OH(Si), which leaves", "length_ang": 2.067, "bond_order": 0.35, "charge": -0.85, "hydrogen_bonds_accepted": 0}, {"atoms": "Ge2–O1", "group": "OH", "length_ang": 1.795, "bond_order": 0.73, "charge": -0.86, "hydrogen_bonds_accepted": 0, "angle_from_the_leaving_atom": 83}, {"atoms": "Ge2–O3", "group": "OH", "length_ang": 1.804, "bond_order": 0.71, "charge": -0.84, "hydrogen_bonds_accepted": 1, "angle_from_the_leaving_atom": 84}, {"atoms": "Ge2–O4", "group": "OH", "length_ang": 1.802, "bond_order": 0.71, "charge": -0.84, "hydrogen_bonds_accepted": 1, "angle_from_the_leaving_atom": 86}, {"atoms": "Ge2–O10", "group": "OH", "length_ang": 1.849, "bond_order": 0.64, "charge": -0.87, "hydrogen_bonds_accepted": 1, "angle_from_the_leaving_atom": 176}]}, {"point": "saddle 4", "what": "Between the two ends of its descents, Ge2–O5 breaks.", "unstable_mode_per_cm": "82i", "that_mode_mostly_changes": ["Ge2–O5"], "free_energy_at_25_C_kJ_per_mol": {"ωB97M-V": 40.9, "PBE0-D3(BJ)": 41.6, "r²SCAN-D4": 34.6, "LC-ωPBE-D3(BJ)": 46.2, "ωB97M-V in C-PCM": 37.2}, "energy_without_thermal_terms_by_ωB97M-V_kJ_per_mol": -26.2, "centre": "Ge2", "centre's_charge": 1.74, "centre's_neighbours": [{"atoms": "Ge2–O5", "group": "OH(Si), which leaves", "length_ang": 2.368, "bond_order": 0.19, "charge": -0.87, "hydrogen_bonds_accepted": 0}, {"atoms": "Ge2–O1", "group": "OH", "length_ang": 1.787, "bond_order": 0.75, "charge": -0.86, "hydrogen_bonds_accepted": 0, "angle_from_the_leaving_atom": 78}, {"atoms": "Ge2–O3", "group": "OH", "length_ang": 1.769, "bond_order": 0.79, "charge": -0.89, "hydrogen_bonds_accepted": 0, "angle_from_the_leaving_atom": 80}, {"atoms": "Ge2–O4", "group": "OH", "length_ang": 1.793, "bond_order": 0.73, "charge": -0.84, "hydrogen_bonds_accepted": 1, "angle_from_the_leaving_atom": 80}, {"atoms": "Ge2–O10", "group": "OH", "length_ang": 1.825, "bond_order": 0.68, "charge": -0.85, "hydrogen_bonds_accepted": 1, "angle_from_the_leaving_atom": 173}]}, {"point": "the products' complex", "molecules": "GeH₄O₄ + SiH₄O + 6 H₂O", "free_energy_at_25_C_kJ_per_mol": {"ωB97M-V": 20.5, "PBE0-D3(BJ)": 12.7, "r²SCAN-D4": 11.1, "LC-ωPBE-D3(BJ)": 21.2, "ωB97M-V in C-PCM": 24.3}, "energy_without_thermal_terms_by_ωB97M-V_kJ_per_mol": -42.7, "centre": "Ge2", "centre's_charge": 1.77, "centre's_neighbours": [{"atoms": "Ge2–O5", "group": "OH(Si), which leaves", "length_ang": 3.665, "bond_order": 0, "charge": -0.88, "hydrogen_bonds_accepted": 2}, {"atoms": "Ge2–O1", "group": "OH", "length_ang": 1.758, "bond_order": 0.83, "charge": -0.89, "hydrogen_bonds_accepted": 0}, {"atoms": "Ge2–O3", "group": "OH", "length_ang": 1.787, "bond_order": 0.74, "charge": -0.85, "hydrogen_bonds_accepted": 1}, {"atoms": "Ge2–O4", "group": "OH", "length_ang": 1.771, "bond_order": 0.79, "charge": -0.89, "hydrogen_bonds_accepted": 0}, {"atoms": "Ge2–O10", "group": "OH", "length_ang": 1.784, "bond_order": 0.74, "charge": -0.87, "hydrogen_bonds_accepted": 1}]}], "barrier": {"at_25_C_kJ_per_mol": {"ωB97M-V": 44.0, "PBE0-D3(BJ)": 41.6, "r²SCAN-D4": 34.6, "LC-ωPBE-D3(BJ)": 47.1, "ωB97M-V in C-PCM": 43.4}, "range_over_the_methods_kJ_per_mol": 12.5, "that_range_as_percent_of_ωB97M-V's_barrier": 28, "by_ωB97M-V_it_runs": "from the separate reactants to saddle 3", "its_parts_by_ωB97M-V_kJ_per_mol": {"energy_in_a_vacuum": -53.3, "the_continuum": 28.9, "zero_point_energy": 7.5, "thermal_enthalpy": -7.5, "minus_T_times_entropy": 68.4}, "the_same_rise_by_the_structures'_B3LYP-D4_kJ_per_mol": 38.1}, "rates": [{"celsius": 25, "barrier_by_ωB97M-V_kJ_per_mol": 44.0, "log10_of_the_rate_per_second_in_pure_water": {"ωB97M-V": 5.1, "PBE0-D3(BJ)": 5.5, "r²SCAN-D4": 6.7, "LC-ωPBE-D3(BJ)": 4.5, "ωB97M-V in C-PCM": 5.2}}, {"celsius": 80, "barrier_by_ωB97M-V_kJ_per_mol": 56.4, "log10_of_the_rate_per_second_in_pure_water": {"ωB97M-V": 4.5, "PBE0-D3(BJ)": 5.0, "r²SCAN-D4": 6.1, "LC-ωPBE-D3(BJ)": 4.1, "ωB97M-V in C-PCM": 4.6}}, {"celsius": 160, "barrier_by_ωB97M-V_kJ_per_mol": 74.5, "log10_of_the_rate_per_second_in_pure_water": {"ωB97M-V": 4.0, "PBE0-D3(BJ)": 4.3, "r²SCAN-D4": 5.4, "LC-ωPBE-D3(BJ)": 3.6, "ωB97M-V in C-PCM": 4.0}}], "net_reaction": {"about": "That bond's reaction with the neutral reagent, between separate molecules in the continuum with no explicit water, each at 1 mol/L but for water, which is pure. Against eight measured equilibria, ωB97M-V's net reactions are 28 kJ/mol (109%) too favourable for the four in which HF replaces a borate's OH, and 6 (47%) off on average for the rest.", "smiles": "O + [OH][Ge]([OH])([OH])[O][SiH3] >> O[SiH3] + [OH][Ge]([OH])([OH])[OH]", "free_energy_at_25_C_kJ_per_mol": {"ωB97M-V": 0.3, "PBE0-D3(BJ)": 0.3, "r²SCAN-D4": -0.8, "LC-ωPBE-D3(BJ)": 1.9, "CCSD(T)": 1.5, "ωB97M-V in C-PCM": 1.9}, "energy_without_thermal_terms_by_ωB97M-V_kJ_per_mol": 11.6}, "starts_in_the_search": 10435, "series": ["Ge–OSiH₃, with OH or F on the centre, in which what changes is the number of F groups on the centre", "Ge(OH)₃–OSiH₃ with each etchant"], "structures_ang": {"the separate cluster": ["O 1.865 -1.162 -1.121", "Ge 0.266 -0.451 -0.840", "O -0.191 0.815 -1.991", "O -1.086 -1.580 -1.021", "O 0.420 0.152 0.808", "Si -0.483 0.978 1.921", "H 1.944 -1.561 -2.004", "H 0.478 1.516 -2.065", "H -0.996 -2.368 -0.460", "H -0.630 2.396 1.510", "H 0.240 0.899 3.210", "H -1.827 0.366 2.054"], "the reactants' complex": ["O 0.995 -0.076 0.792", "Ge -0.079 1.182 0.150", "O -1.075 0.602 -1.193", "O -1.088 1.855 1.423", "O 0.942 2.528 -0.419", "Si 1.168 4.106 0.047", "O 2.384 1.515 -2.645", "O 0.565 -0.567 -2.945", "O -0.876 -3.251 0.550", "O 1.238 -2.232 -0.831", "O -0.229 -1.670 2.696", "O -2.832 -1.353 -0.171", "O -2.586 -0.187 2.350", "H 1.159 -0.821 0.152", "H -0.518 0.165 -1.905", "H -1.688 1.156 1.813", "H 2.205 4.663 -0.849", "H 1.625 4.169 1.456", "H -0.092 4.873 -0.096", "H 2.036 -2.778 -0.762", "H -2.221 -2.100 0.014", "H 0.873 -1.251 -2.310", "H 1.266 0.126 -2.927", "H -0.656 -2.856 1.429", "H -1.036 -4.193 0.709", "H 0.510 -2.747 -0.400", "H 1.928 1.958 -1.898", "H 0.321 -1.900 3.460", "H 0.310 -1.059 2.139", "H 2.355 2.157 -3.370", "H -2.264 -0.684 -0.613", "H -1.835 -0.730 2.672", "H -2.803 -0.601 1.480"], "saddle 1": ["O -2.463 -0.521 2.705", "Ge -1.424 -0.672 1.268", "O 0.325 -0.521 1.506", "O -2.094 -0.218 -0.331", "O -1.499 -2.451 1.081", "Si -2.132 -3.524 0.013", "O 0.089 3.090 -0.248", "O 1.822 1.716 1.452", "O 1.768 -1.681 -0.496", "O -1.440 1.783 1.551", "O 3.258 0.605 -0.677", "O 1.190 1.690 -2.258", "O -0.147 -0.735 -2.324", "H -2.439 0.376 3.075", "H 0.740 0.386 1.526", "H -2.234 0.740 -0.405", "H -1.424 -3.472 -1.291", "H -3.576 -3.266 -0.223", "H -1.971 -4.879 0.593", "H -0.011 4.024 -0.481", "H 0.445 2.623 -1.055", "H 2.457 1.374 0.783", "H 1.294 2.375 0.952", "H 2.053 -2.588 -0.307", "H 1.258 -1.380 0.297", "H -0.932 2.289 0.864", "H -2.333 2.160 1.538", "H 2.897 -0.314 -0.645", "H 4.211 0.520 -0.832", "H 0.667 0.856 -2.352", "H 2.009 1.395 -1.802", "H 0.523 -1.199 -1.776", "H -0.887 -0.582 -1.699"], "intermediate 1": ["O -2.924 -0.171 1.677", "Ge -1.783 -0.383 0.312", "O -2.322 -0.002 -1.364", "O -0.040 -0.629 0.662", "O -2.118 -2.163 0.110", "Si -1.416 -3.517 0.700", "O 0.400 2.361 -1.381", "O 1.807 1.457 0.834", "O 1.569 -1.554 -1.316", "O -1.457 1.735 0.473", "O 3.724 -0.270 -0.159", "O -0.049 2.236 2.696", "O 0.048 0.158 -2.931", "H -3.018 0.760 1.934", "H -2.535 0.939 -1.467", "H 0.501 0.186 0.795", "H -2.364 -4.646 0.513", "H -1.103 -3.396 2.149", "H -0.156 -3.844 -0.019", "H 0.419 3.183 -1.893", "H 0.331 1.616 -2.039", "H 2.567 0.891 0.558", "H 1.479 1.880 0.010", "H 1.522 -2.515 -1.431", "H 0.938 -1.343 -0.580", "H -1.025 1.987 1.339", "H -0.828 2.054 -0.232", "H 3.049 -0.842 -0.598", "H 4.149 -0.841 0.499", "H 0.049 3.166 2.949", "H 0.776 2.008 2.211", "H 0.638 -0.497 -2.494", "H -0.827 -0.006 -2.516"], "saddle 2": ["O -3.020 -1.125 1.204", "Ge -1.502 -0.625 0.372", "O -1.578 -0.021 -1.335", "O 0.038 -0.640 1.336", "O -1.174 -2.378 -0.222", "Si -1.985 -3.790 -0.060", "O -0.483 3.024 -0.126", "O 1.267 -2.375 -1.619", "O 2.249 0.892 1.312", "O -1.750 1.233 0.898", "O 2.537 0.164 -1.311", "O 0.396 1.671 -2.194", "O 1.504 3.494 1.552", "H -3.484 -0.362 1.583", "H -1.550 -0.790 -1.927", "H 0.415 -1.534 1.295", "H -1.206 -4.842 -0.764", "H -3.341 -3.730 -0.666", "H -2.131 -4.193 1.364", "H 0.270 3.268 0.493", "H -0.059 2.605 -0.942", "H 0.420 -2.356 -1.124", "H 1.678 -1.498 -1.471", "H 2.849 0.513 1.973", "H 1.407 0.368 1.381", "H -1.687 1.348 1.859", "H -1.091 2.147 0.380", "H 3.437 0.245 -1.659", "H 2.586 0.429 -0.360", "H -0.315 1.017 -1.990", "H 1.225 1.197 -1.951", "H 2.198 4.068 1.192", "H 1.879 2.577 1.527"], "intermediate 2": ["O -3.007 -1.138 1.203", "Ge -1.490 -0.591 0.386", "O -1.572 0.008 -1.329", "O 0.063 -0.675 1.339", "O -1.168 -2.347 -0.251", "Si -1.982 -3.757 -0.109", "O -0.381 3.064 -0.131", "O 1.230 -2.328 -1.697", "O 2.285 0.823 1.271", "O -1.710 1.223 0.927", "O 2.504 0.211 -1.384", "O 0.356 1.727 -2.176", "O 1.686 3.449 1.376", "H -3.467 -0.387 1.610", "H -1.542 -0.765 -1.916", "H 0.415 -1.577 1.267", "H -1.219 -4.799 -0.846", "H -3.347 -3.684 -0.697", "H -2.112 -4.196 1.306", "H 0.412 3.269 0.477", "H -0.006 2.616 -0.982", "H 0.394 -2.312 -1.180", "H 1.642 -1.450 -1.559", "H 2.904 0.431 1.905", "H 1.440 0.301 1.356", "H -1.636 1.311 1.890", "H -0.943 2.300 0.335", "H 3.397 0.303 -1.750", "H 2.577 0.435 -0.424", "H -0.347 1.059 -1.977", "H 1.196 1.251 -1.967", "H 1.455 3.725 2.277", "H 1.973 2.501 1.451"], "saddle 3": ["O -2.298 -1.209 1.893", "Ge -1.022 -0.321 0.982", "O -1.466 0.263 -0.661", "O 0.690 -0.403 1.583", "O -0.642 -2.076 0.124", "Si -1.315 -3.560 0.479", "O 0.481 3.031 0.607", "O 1.129 -2.006 -1.526", "O 2.875 -0.767 0.072", "O -1.216 1.329 1.859", "O -1.776 3.002 -0.989", "O 2.228 1.720 -1.152", "O 0.406 0.265 -2.663", "H -2.688 -0.643 2.578", "H -1.649 1.234 -0.682", "H 0.870 0.379 2.128", "H -0.621 -4.531 -0.403", "H -2.763 -3.579 0.179", "H -1.079 -3.934 1.892", "H 0.780 3.759 1.172", "H 1.659 2.168 -0.485", "H 0.219 -2.052 -0.686", "H 1.920 -1.700 -1.007", "H 3.635 -1.111 0.564", "H 2.131 -0.676 0.725", "H -2.092 1.720 1.712", "H -0.082 2.445 1.182", "H -0.935 3.216 -0.525", "H -1.602 3.181 -1.925", "H 1.076 0.847 -2.228", "H 2.594 0.937 -0.690", "H 0.896 -1.206 -2.092", "H -0.343 0.275 -2.018"], "intermediate 3": ["O -2.238 -0.970 2.410", "Ge -1.141 -0.092 1.292", "O -1.852 0.544 -0.239", "O 0.628 -0.335 1.526", "O -1.115 -1.900 0.289", "Si -2.148 -3.206 0.486", "O -0.248 3.552 0.414", "O 0.455 -1.916 -1.638", "O 2.740 0.869 0.208", "O -1.147 1.578 2.086", "O 3.027 -1.649 -0.802", "O 1.335 2.510 -1.537", "O -0.324 0.509 -2.537", "H -2.611 -0.363 3.069", "H -2.062 1.487 -0.135", "H 0.891 -1.244 1.311", "H -1.905 -3.865 1.786", "H -1.825 -4.141 -0.618", "H -3.555 -2.767 0.377", "H 0.200 4.224 0.948", "H 1.724 3.227 -2.060", "H -0.427 -1.923 -0.532", "H 1.401 -1.861 -1.339", "H 2.348 1.471 -0.465", "H 1.966 0.565 0.734", "H -0.676 1.577 2.933", "H -0.534 2.855 1.059", "H 3.022 -0.705 -0.495", "H 3.668 -1.682 -1.527", "H 0.320 1.217 -2.309", "H 0.764 2.949 -0.852", "H 0.266 -1.039 -2.068", "H -0.946 0.524 -1.773"], "saddle 4": ["O -1.095 -1.581 2.821", "Ge -0.364 -0.447 1.649", "O -1.368 -0.146 0.224", "O 1.419 -0.511 1.469", "O -0.118 -2.523 0.536", "Si -0.474 -4.043 1.111", "O 0.478 3.221 0.985", "O 0.309 -2.134 -2.010", "O -1.008 1.991 -3.104", "O -0.338 1.138 2.553", "O -1.753 2.436 -0.486", "O 2.259 1.487 -0.275", "O 1.161 0.424 -2.483", "H -1.212 -1.149 3.683", "H -1.503 0.825 0.041", "H 1.669 -1.361 1.071", "H -0.077 -5.026 0.073", "H -1.923 -4.187 1.384", "H 0.299 -4.285 2.349", "H 0.681 4.028 1.481", "H 1.717 2.229 0.075", "H 0.024 -2.385 -0.455", "H -0.515 -2.221 -2.515", "H -0.694 2.769 -3.590", "H -0.199 1.445 -2.943", "H -1.224 1.397 2.851", "H 0.231 2.536 1.657", "H -1.498 2.363 -1.437", "H -0.996 2.884 -0.049", "H 1.845 0.426 -3.170", "H 2.069 0.760 0.360", "H 0.614 -1.205 -2.174", "H 1.585 0.845 -1.682"], "the products' complex": ["O 3.281 0.467 0.760", "Ge 1.572 0.452 0.347", "O 0.664 -0.437 1.603", "O 1.115 2.161 0.286", "O -1.988 -0.076 1.037", "Si -3.318 -0.483 1.946", "O 1.077 1.403 -3.347", "O -1.222 -1.131 -1.493", "O -1.576 1.330 -2.776", "O 1.350 -0.356 -1.227", "O 4.127 -2.081 1.114", "O 1.649 -2.989 1.866", "O -1.587 2.212 -0.229", "H 3.642 -0.452 0.891", "H -0.313 -0.369 1.458", "H 0.149 2.270 0.102", "H -3.090 -1.870 2.406", "H -4.553 -0.412 1.126", "H -3.457 0.426 3.111", "H 1.296 0.802 -2.595", "H 1.492 2.249 -3.120", "H -1.554 -0.916 -0.596", "H -1.490 -0.355 -2.033", "H -0.640 1.445 -3.089", "H -2.148 1.628 -3.499", "H -1.924 0.833 0.620", "H 0.422 -0.715 -1.322", "H 3.283 -2.487 1.438", "H 4.750 -2.168 1.852", "H 1.210 -2.104 1.832", "H 1.584 -3.269 2.791", "H -2.130 2.998 -0.067", "H -1.677 1.995 -1.194"]}, "run_times": ["search by a learned potential (OrbMol-v2) plus a model of solvation (33 atoms): 935 s on 32 vCPUs (AMD EPYC).", "convergence of saddles, with the descents to their ends, by B3LYP-D4 in C-PCM water, in PySCF, 4 runs (33 atoms): 831 to 1,102 s each on 16 vCPUs (AMD EPYC, Intel Xeon).", "relaxation of the lowest candidates by B3LYP-D4 in C-PCM water, in PySCF, 6 runs (33 atoms): 75 to 832 s each on 16 vCPUs (AMD EPYC, Intel Xeon).", "vibrations by B3LYP-D4 in C-PCM water, in PySCF, 9 runs (33 atoms): 1,031 to 1,368 s each on 32 vCPUs (AMD EPYC, Intel Xeon).", "search by a learned potential (OrbMol-v2) plus a model of solvation, 2 runs (12 to 21 atoms): 72 to 900 s each on 16 vCPUs (AMD EPYC).", "relaxation of the lowest candidates by B3LYP-D4 in C-PCM water, in PySCF, 5 runs (3 to 21 atoms): 17 to 307 s each on 4 vCPUs (AMD EPYC, Intel Xeon).", "vibrations by B3LYP-D4 in C-PCM water, in PySCF, 4 runs (3 to 12 atoms): 7 to 275 s each on 4 vCPUs (AMD EPYC).", "vibrations by B3LYP-D4 in C-PCM water, in PySCF (21 atoms): 243 s on 16 vCPUs (AMD EPYC).", "search by a learned potential (OrbMol-v2) plus a model of solvation, 3 runs (3 to 9 atoms): 10 to 198 s each on 4 vCPUs (AMD EPYC, Intel Xeon).", "def2-TZVPD single points in PySCF, in four functionals in SMD water, and in ωB97M-V also in C-PCM and a vacuum, 9 runs (33 atoms): 910 to 1,541 s each on 8 vCPUs (AMD EPYC, Intel Xeon).", "def2-TZVPD single points in PySCF, in four functionals in SMD water, and in ωB97M-V also in C-PCM and a vacuum, 5 runs (3 to 21 atoms): 18 to 243 s each on 4 vCPUs (AMD EPYC)."]}